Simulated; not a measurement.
{"formula": "C12H13CuN3O6", "space_group": "P-1", "property": "orbital make-up of the electronic states", "method": {"name": "r²SCAN+rVV10, with Löwdin's projections of the states", "program": "our DFT code", "known_error": "In our tests on 61 crystals, our DFT code and VASP agreed within 0.05 eV on a centre and 1 point on a share nine times in ten, but another choice of orbitals often changes a share by 10 to 60% of itself, and typically moves a centre by 0.1 eV, or by 0.3 for an early metal's d and 0.7 for a metal's p."}, "notes": ["Our DFT code projects the states on free atoms' orbitals, made orthogonal by Löwdin's method, and our own script averages over energy, so counts and shares are approximate.", "A shell's centre is the mean energy of the middle 80% of its filled states, over all its element's atoms, and its marks are the means around their 10% and 90% points. Its count includes its share of the bonds, so a formally empty shell has one too.", "Energies are from the valence-band top, and states are counted down to −12 eV. A shell may have gaps between its marks, so its centre is a mean and needn't be a level. Weight in a distant band can pull a mark far out, and the centre too.", "The shares of the highest filled and the lowest empty state are means over any states that are degenerate with them. Those within 0.3 eV can differ, since a flatter band nearby can outweigh that state.", "The rest of the states lies in shells that aren't named, such as most elements' outer s, or in no orbital, as between the atoms. Most metals' empty p shells aren't projected on, so their neighbours' counts and shares take in part of that weight.", "The remaining notes are on the crystal's structure and ground state.", "Without a U, the gap in r²SCAN+rVV10 of a compound with moments on an open d shell can be several times too narrow.", "r²SCAN+rVV10 can choose the wrong magnetic order, or give one to a crystal that really has none."], "caution": "Some of these results are doubtful; see the notes after them.", "structure": {"cell": {"a": 7.542, "b": 8.667, "c": 10.983, "alpha": 101.85, "beta": 103.92, "gamma": 102.77}, "sites": [["N", "2i", 0.0714, 0.1172, 0.2917], ["N", "2i", 0.2712, 0.5541, 0.037], ["N", "2i", 0.3017, 0.7496, 0.2559], ["H", "2i", 0.0752, 0.4063, 0.3157], ["H", "2i", 0.1137, 0.6139, 0.5238], ["H", "2i", 0.1166, 0.9105, 0.9513], ["H", "2i", 0.1608, 0.9946, 0.1007], ["H", "2i", 0.1382, 0.3489, 0.0895], ["H", "2i", 0.1428, 0.2339, 0.8817], ["H", "2i", 0.1761, 0.1553, 0.6592], ["H", "2i", 0.2644, 0.9086, 0.5498], ["H", "2i", 0.3379, 0.3657, 0.5711], ["H", "2i", 0.3197, 0.9754, 0.7867], ["H", "2i", 0.3844, 0.9869, 0.3705], ["H", "2i", 0.4704, 0.9046, 0.8617], ["H", "2i", 0.4715, 0.6581, 0.7019], ["Cu", "2i", 0.3801, 0.7898, 0.102], ["C", "2i", 0.1461, 0.5353, 0.3333], ["C", "2i", 0.1659, 0.6508, 0.4476], ["C", "2i", 0.2021, 0.4811, 0.1139], ["C", "2i", 0.2151, 0.5884, 0.2379], ["C", "2i", 0.2144, 0.3253, 0.8419], ["C", "2i", 0.2347, 0.2816, 0.7187], ["C", "2i", 0.2521, 0.8155, 0.4636], ["C", "2i", 0.2842, 0.4907, 0.9146], ["C", "2i", 0.3185, 0.8601, 0.3647], ["C", "2i", 0.3248, 0.4025, 0.6684], ["C", "2i", 0.3804, 0.6138, 0.8659], ["C", "2i", 0.3976, 0.5659, 0.7399], ["O", "2i", 0.083, 0.1244, 0.4066], ["O", "2i", 0.092, 0.9233, 0.7931], ["O", "2i", 0.1357, 0.8892, 0.0372], ["O", "2i", 0.2162, 0.1498, 0.2541], ["O", "2i", 0.4566, 0.9848, 0.8084], ["O", "2i", 0.4526, 0.7666, 0.9402]], "relaxed_in": "r²SCAN+rVV10", "starting_structure": "a measured one from the Crystallography Open Database"}, "values": {"filled_shells": {"N 2p": {"electrons_per_atom": 2.9, "centre_eV": -6.31, "lower_mark_eV": -10.1, "upper_mark_eV": -2.3}, "H 1s": {"electrons_per_atom": 0.6, "centre_eV": -6.76, "lower_mark_eV": -10.2, "upper_mark_eV": -3.8}, "Cu 3d": {"electrons_per_atom": 9.2, "centre_eV": -2.4, "lower_mark_eV": -4.9, "upper_mark_eV": -0.9}, "C 2p": {"electrons_per_atom": 2.7, "centre_eV": -5.43, "lower_mark_eV": -9.9, "upper_mark_eV": -1.6}, "O 2p": {"electrons_per_atom": 4.7, "centre_eV": -4.45, "lower_mark_eV": -8.8, "upper_mark_eV": -1.5}}, "shares_within_0.3_eV_of_the_valence_band_top_percent": {"C 2p": 64, "O 2p": 25, "Cu 3d": 7, "N 2p": 3, "the rest": 1}, "shares_within_0.3_eV_of_the_conduction_band_bottom_percent": {"C 2p": 45, "N 2p": 23, "Cu 3d": 21, "O 2p": 6, "H 1s": 1, "the rest": 5}, "shares_of_the_highest_filled_state_percent": {"C 2p": 63, "O 2p": 23, "Cu 3d": 8, "N 2p": 5, "the rest": 2}, "shares_of_the_lowest_empty_state_percent": {"Cu 3d": 59, "N 2p": 15, "O 2p": 12, "C 2p": 4, "H 1s": 2, "the rest": 8}}, "ground_state": {"method": "r²SCAN+rVV10", "program": "our DFT code", "energy_above_hull_meV_per_atom": 322, "magnetic_order": "antiferromagnetic"}, "notes_on_the_results": {"notes": ["What a shell has below the lowest energy that is counted, as in the 2s bands of N, O and F, is left out, so its count can be short. That limit may run through a band here, so the marks and centres of N 2p and H 1s may depend on it.", "The remaining notes are on the crystal's structure and ground state.", "The crystal's relaxation moved far from the starting structure.", "Its volume ends 7% smaller than in the measured structure from which it began. The calculation leaves out thermal and zero-point expansion."]}, "run_times": {"this_property": ["Our DFT code, r²SCAN+rVV10 single point with density of states (70 atoms, 36 k-points, 336-point k-mesh for the density of states, spin-polarised): 32 min on 16 vCPUs (Intel Xeon)."]}}